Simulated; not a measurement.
{"formula": "Ag2SnTe2S", "space_group": "Cmc2_1", "property": "point defect", "of": {"defect": "Sn on Ag's site"}, "method": {"name": "r²SCAN+rVV10 supercell at one k-point, searched from several starting structures in PBEsol, corrected for its size, and set against HSE06's band edges", "program": "VASP 6.6.1, with our DFT code for the band edges and the permittivity, and pydefect 0.10.1 for the correction"}, "notes": ["Only the nearest neighbours are listed, so longer bonds may be left out.", "The remaining notes are on the crystal's structure and ground state.", "r²SCAN+rVV10 puts Cu's and Ag's filled d levels too high, so such a compound's gap is typically 0.6 to 1.1 eV too narrow, and can close."], "caution": "Some of these results are doubtful; see the notes after them.", "values": {"stable_charges": null, "transition_levels": null, "formation_energy_with_fermi_level_at_valence_band_top_eV": null, "formation_energy_with_fermi_level_in_mid_gap_eV": null}, "structure": {"cell": {"a": 13.343, "b": 7.507, "c": 7.085}, "sites": [["Ag", "8b", 0.1448, 0.1743, 0], ["Sn", "4a", 0, 0.3425, 0.4975], ["Te", "8b", 0.1694, 0.1762, 0.6142], ["S", "4a", 0, 0.3503, 0.1368]], "relaxed_in": "r²SCAN+rVV10", "starting_structure": "a calculated one from the Alexandria database"}, "ground_state": {"method": "r²SCAN+rVV10", "program": "our DFT code", "energy_above_hull_meV_per_atom": 72, "magnetic_order": "none"}, "notes_on_the_results": {"notes": ["Charges from +3 to −1 were calculated, in a supercell of 48 atoms whose images lie 10.3 Å apart. There, at one mean-value k-point, away from Γ, VASP relaxed 19 defect structures with PBEsol, and then, with r²SCAN+rVV10, the best at each charge that the defect held. A relaxation stops, often at its first step in the second functional, once it is predicted to gain under 4 meV more in the first or 8 meV in the second, and that gain is counted. One that runs out of steps may have up to 50 meV left. The size correction (after Kumagai and Oba) uses a static permittivity of 12.3 to 13.9 by axis, from our DFT code's perturbation theory with r²SCAN. That functional gives this crystal a direct gap of only 0.28 eV, so the permittivity is a rough one, from a coarse k-mesh that avoids the points of high symmetry.", "The band edges are HSE06's, by our DFT code, 0.6 eV apart. Aligned by the mean electrostatic potential, HSE06's valence-band top lies 0.30 eV below r²SCAN+rVV10's, and its conduction-band bottom 0.14 eV above r²SCAN+rVV10's, whose gap is 0.15 eV with the supercell's settings. These values leave out spin–orbit coupling, which narrows the ground state's gap by 0.04 eV. Unless it is said below, a deep level stays put while those edges move, so its depth changes by that edge's shift.", "The defect's levels aren't settled, since at a charge of −1 the whole cell rearranged. Started from the same rearrangement, the perfect supercell gains nothing that matters in PBEsol, so the rearrangement is the defect's own, and reaches too far for this cell.", "The study goes on without counting those runs of the defect, so none of the numbers below is settled. That leaves no calculated state at a charge of −1, though one there may be stable. It may lie far lower, so any formation energy below may be far too high, and any charge beyond those that were calculated is a guess. As the Fermi level rises through the gap, the defect's charge goes from +1 to 0. (+1/0) lies 0.55 eV above the valence-band top and 0.04 eV below the conduction-band bottom.", "At a charge of +1, it has 3 Te at 2.98 to 3.02 Å and 1 S at 3.03 Å, where Ag had 1 S at 2.53 Å and 3 Te at 2.75 to 2.84 Å, and lies 0.4 Å off the site. At a charge of 0, with one unpaired electron and 63% of the atoms' spin on one Sn, one S and two Te, it has 3 Te at 2.94 to 3.01 Å and 1 S at 2.94 Å, where Ag had 1 S at 2.53 Å and 3 Te at 2.75 to 2.84 Å, and lies 0.6 Å off the site.", "Formation energy, not settled: 0.82 eV with the Fermi level in mid-gap (0.52 eV at the valence-band top and 1.08 eV at the conduction-band bottom), under the conditions of growth that favour the defect most, with chemical potentials, counted from the elements at 0 K, of −0.71 eV for Sn and −0.12 eV for Ag, in equilibrium with elemental Te, solid Ag₂Te from the Materials Project and solid AgSnTe₂ (structure by analogy). These energies put the crystal 72 meV per atom above its competing phases of other formulas, so it is taken as level with them, which narrows the chemical potentials' range or fixes them.", "Not every starting structure settled in the search for a distortion that traps an electron at a charge of +1, so a lower state at a charge of 0 may have been missed.", "These further numbers aren't settled. A state at a charge of −1 isn't counted, since the whole cell rearranged. If it is counted, then by r²SCAN+rVV10's own states, at +3, +1, 0 and −1, (+1/−1) lies 0.10 eV below the conduction-band bottom. At a charge of 0 the search for a trapped electron found one that is bound by 0.03 eV, but only 21% of it lies on its leading atom. The distortion that traps the electron costs 0.31 eV, so that its light would peak at 0.25 eV."], "on_the_method": {"known_error": "This sort of defect wasn't checked systematically, but donors' levels deeper than 0.1 eV were 0.4 eV from measured ones on average, and anion vacancies' 0.6 eV; formation energies were 0.5 eV off for Schottky and Frenkel pairs, nearly all in halides, and a like calculation of neutral oxygen vacancies was 0.8 eV off."}}, "run_times": {"this_property": ["Our DFT code, r²SCAN single point, 2 runs (12 atoms): 15 s (36 k-points) and 29 s (120 k-points) on 4 vCPUs (AMD EPYC).", "Our DFT code, r²SCAN single point with band energies (12 atoms, 72 k-points, bands at 85 k-points): 23 s on 16 vCPUs (AMD EPYC).", "Our DFT code, r²SCAN single point with band energies, 2 runs (12 atoms, 72 k-points): 23 s (bands at 4 k-points) and 27 s (bands at 12 k-points) on 4 vCPUs (AMD EPYC).", "Our DFT code, HSE06 single point with band energies, 2 runs (12 atoms, 48 k-points): 3.9 min (bands at 3 k-points) and 4.5 min (bands at 4 k-points) on 16 vCPUs (AMD EPYC).", "Our DFT code, HSE06 single point (12 atoms, 48 k-points): 3.8 min on 16 vCPUs (AMD EPYC).", "Our DFT code, r²SCAN single point with band energies (12 atoms, 64 k-points, bands at 4 k-points): 20 s on 4 vCPUs (AMD EPYC).", "Our DFT code, r²SCAN DFPT permittivity and Born charges with their ground state (12 atoms, 3×3×3 k-mesh): 4.3 min on 16 vCPUs (AMD EPYC).", "Our DFT code, r²SCAN DFPT Γ-point phonons with their ground state (12 atoms, 3×3×3 k-mesh): 34 min on 16 vCPUs (AMD EPYC).", "pydefect, finite-size charge corrections, 22 runs: 2 to 4 s each on 4 vCPUs, summing to 61 s.", "Its runs, timed or not, include those on the perfect crystal, and any on an element, but not those behind its hull of competing phases."]}}